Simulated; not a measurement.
{"formula": "Li4Ni3Fe(PO4)4", "space_group": "Pm", "property": "relaxed structure and formation energy", "method": {"name": "r²SCAN+U (U = 2.4 eV on Ni and 2.5 eV on Fe)", "program": "dft", "known_error": "On oxides and halides with a U in our tests, it missed measured formation enthalpies by 0.03 eV per atom and volumes by 1% on average. Its competing phases and elements may have used any of our builds. Put on one zero, their energies agreed within 0.13 meV per atom in nine of ten, but about one magnetic run in fifty ended in another state."}, "notes": ["A learned potential took the relaxation's first steps, and DFT finished it. No distortion of lower symmetry was looked for, except any that an order of spins or orbitals brings, so the crystal may be unstable against one.", "The hull is built from a list of measured and predicted phases of these elements, in the same method. Most of those were relaxed by a learned potential and then loosely by DFT, which in a few left the potential's cell as it was.", "The energies of the metals with a U, and of O₂, F₂ and Cl₂, each have a shift that is fitted to measured formation enthalpies.", "A label such as Li1 counts that element's sites, in the structure's order.", "The formation energy is relative to bcc Li, Ni's fitted energy, Fe's fitted energy, black P (measured enthalpies usually start from red P or else from white P, which lies higher) and O₂'s fitted energy.", "Our list of phases has no other structure of this formula, so none was compared.", "The relaxed crystal is itself among the listed phases, one from the Materials Project.", "In our tests on oxides, the gap in r²SCAN with a U missed measured ones by 0.5 eV on average, and was about as often too wide as too narrow.", "r²SCAN+U can choose the wrong magnetic order, or give one to a crystal that really has none."], "caution": "Some of these results are doubtful; see the notes after them.", "values": {"formation_energy_eV_per_atom": -2.287, "energy_above_hull_meV_per_atom": 2, "band_gap_eV": 2.5, "gap_is_direct": false, "least_direct_gap_eV": 2.59, "density_g_per_cm3": 3.81, "volume_Å3_per_atom": 9.95, "magnetic_order": "ferrimagnetic", "kind_of_order_is_decided_in_this_method": true, "net_moment_μB_per_formula_unit": 2.0, "dimensions_of_bonding": 3, "is_polar": true, "nearest_neighbours_Å": {"P–O": 1.52, "Ni–O": 2.03, "Fe–O": 2.05, "Li–O": 2.07}, "neighbours": {"Li1 and Li2": "6 O at 2.07 to 2.17 Å [LiO₆ octahedron, angles 72 to 108°]", "Ni1, Ni2 and Ni3": "6 O at 2.03 to 2.16 Å [NiO₆ octahedron, angles 68 to 114°]", "Fe": "6 O at 2.05 to 2.23 Å [FeO₆ octahedron, angles 67 to 116°]", "P1, P2, P3 and P4": "4 O at 1.52 to 1.56 Å", "O1, O2, O3, O4, O5 and O7": "1 P at 1.52 to 1.54 Å, 1 Ni at 2.03 to 2.12 Å and 2 Li at 2.07 to 2.17 Å", "O6 and O8": "1 P at 1.52 to 1.54 Å, 2 Li at 2.07 to 2.12 Å and 1 Fe at 2.11 to 2.17 Å", "O9 and O11": "1 P at 1.56 Å, 1 Ni at 2.06 to 2.16 Å, 1 Li at 2.12 to 2.15 Å and 1 Fe at 2.05 to 2.23 Å", "O10 and O12": "1 P at 1.56 Å, 2 Ni at 2.06 to 2.15 Å and 1 Li at 2.11 to 2.12 Å"}, "shortest_distances_of_other_pairs_Å": {"Li–Li": 2.93, "Li–Ni": 3.12, "Li–Fe": 3.19, "Ni–Fe": 3.77, "Ni–Ni": 3.79}, "lowest_mixture_of_other_formulas": [{"formula": "LiNiPO4", "space_group": "Pnma", "share_of_atoms": 0.75, "formation_energy_eV_per_atom": -2.264, "structure_is_from": "the Materials Project"}, {"formula": "LiFePO4", "space_group": "Pnma", "share_of_atoms": 0.25, "formation_energy_eV_per_atom": -2.363, "structure_is_from": "the Materials Project"}], "energy_above_that_mixture_meV_per_atom": 2}, "structure": {"cell": {"a": 4.679, "b": 5.895, "c": 10.104, "beta": 90.13}, "sites": [["Li", "2c", 0, 0.2498, 0], ["Li", "2c", 0.5005, 0.2514, 0.4947], ["Ni", "1a", 0.0166, 0, 0.7193], ["Ni", "1a", 0.4825, 0, 0.2233], ["Ni", "1b", 0.9814, 0.5, 0.2733], ["Fe", "1b", 0.5271, 0.5, 0.7745], ["P", "1a", 0.5815, 0, 0.9039], ["P", "1a", 0.9172, 0, 0.4031], ["P", "1b", 0.0836, 0.5, 0.5864], ["P", "1b", 0.4149, 0.5, 0.0942], ["O", "1a", 0.2424, 0, 0.3983], ["O", "1a", 0.2563, 0, 0.8974], ["O", "1a", 0.7002, 0, 0.0462], ["O", "1a", 0.7963, 0, 0.545], ["O", "1b", 0.208, 0.5, 0.4449], ["O", "1b", 0.2926, 0.5, 0.9527], ["O", "1b", 0.7407, 0.5, 0.0977], ["O", "1b", 0.7586, 0.5, 0.5881], ["O", "2c", 0.2195, 0.2915, 0.6578], ["O", "2c", 0.2759, 0.2921, 0.1649], ["O", "2c", 0.7228, 0.2051, 0.8318], ["O", "2c", 0.7766, 0.2068, 0.3315]], "relaxed_in": "r²SCAN+U (U = 2.4 eV on Ni and 2.5 eV on Fe)", "before_relaxation": {"source": "a calculated one from the Materials Project", "space_group": "Pm", "cell": {"a": 4.732, "b": 5.976, "c": 10.184, "beta": 90.03}, "sites": [["Li", "2c", 0, 0.2492, 0], ["Li", "2c", 0.4998, 0.25, 0.4974], ["Ni", "1a", 0.0204, 0, 0.721], ["Ni", "1a", 0.4807, 0, 0.2234], ["Ni", "1b", 0.9792, 0.5, 0.2749], ["Fe", "1b", 0.5231, 0.5, 0.7767], ["P", "1a", 0.5847, 0, 0.9053], ["P", "1a", 0.916, 0, 0.4039], ["P", "1b", 0.0844, 0.5, 0.5902], ["P", "1b", 0.4143, 0.5, 0.0951], ["O", "1a", 0.2401, 0, 0.3988], ["O", "1a", 0.2601, 0, 0.8979], ["O", "1a", 0.7, 0, 0.0477], ["O", "1a", 0.7982, 0, 0.5467], ["O", "1b", 0.2038, 0.5, 0.4483], ["O", "1b", 0.2953, 0.5, 0.9532], ["O", "1b", 0.7387, 0.5, 0.0994], ["O", "1b", 0.7611, 0.5, 0.595], ["O", "2c", 0.2218, 0.2922, 0.661], ["O", "2c", 0.2742, 0.2934, 0.1655], ["O", "2c", 0.7274, 0.204, 0.834], ["O", "2c", 0.7748, 0.2058, 0.3331]]}}, "notes_on_the_results": {"notes": ["Through its 6 O, Li1 shares edges with 2 Li, 2 Ni and 2 P, and corners with 2 Ni, 2 Fe and 2 P. Through its 6 O, Li2 shares edges with 2 Li, 1 Ni, 1 Fe and 2 P, and corners with 4 Ni and 2 P. Through its 6 O, Ni1 shares edges with 2 Li and 1 P, and corners with 4 Li, 4 Fe and 4 P. Through their 6 O, Ni2 and Ni3 each share edges with 2 Li and 1 P, and corners with 4 Li, 4 Ni (Ni–O–Ni 129°) and 4 P. Through its 6 O, Fe shares edges with 2 Li and 1 P, and corners with 4 Li, 4 Ni and 4 P. Through its 4 O, each P shares edges with 2 Li, 0 to 1 Ni and 0 to 1 Fe, and corners with 2 Li, 2 to 4 Ni and 0 to 2 Fe.", "Occupations of the d shells' natural orbitals, out of 1 for each spin, with U = 2.5 eV on Fe and 2.4 eV on Ni: Ni1, majority 1.00 × 5 and minority 1.00 × 3, 0.12, 0.11; Ni2, majority 1.00 × 5 and minority 1.00 × 3, 0.12 × 2; Ni3, majority 1.00 × 5 and minority 1.00 × 3, 0.12 × 2; Fe, majority 1.00 × 3, 0.99 × 2 and minority 0.99, 0.09 × 2, 0.04, 0.03.", "The electrons with a U may settle in several states, and this is the lowest that a search found in this cell.", "The band gap runs from the top of the valence bands at the zone-boundary point k = (0.5, 0.5, 0) in the minority spin to the bottom of the conduction bands at the zone-boundary point k = (0.5, 0.5, 0) in the other. The least direct gap within one spin lies at the zone-boundary point k = (0.5, 0.5, 0). Here k is in the reciprocal axes of the conventional cell."]}, "run_times": {"relaxation_and_ground_state": ["The learned potential PET-OMat, first guess at the structure, which DFT may not use (28 atoms): 12 s on 4 vCPUs (Intel Xeon).", "r²SCAN+U single point, 47 runs: from 13 s (28 atoms, 16 k-points, spin-polarised, light settings) to 6.1 min (56 atoms, 64 k-points, spin-polarised) on 4 vCPUs, summing to 47 min.", "r²SCAN+U single point, 2 runs (spin-polarised): 22 s (56 atoms, 12 k-points, light settings) and 37 s (28 atoms, 128 k-points) on 16 vCPUs.", "r²SCAN+U search for the lowest filling of the orbitals, 2 runs (28 atoms, 12 k-points, spin-polarised, light settings): 33 s to 2.8 min each on 4 vCPUs (Intel Xeon 6975P-C).", "r²SCAN+U relaxation (28 atoms, 36 k-points, spin-polarised, 5 steps): 45 s on 4 vCPUs (AMD EPYC 9R45).", "r²SCAN+U single point with band energies, 2 runs (28 atoms, 128 k-points, spin-polarised): 2.3 min (bands at 34 k-points) and 5.0 min (bands at 93 k-points) on 4 vCPUs (Intel Xeon).", "Together these used 4.2 vCPU-hours."]}}